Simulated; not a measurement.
{"formula": "CuInTe2", "space_group": "I-42d", "property": "the electronic and static permittivities, Born charges and optical vibrations at Γ", "method": {"name": "the dielectric response, starting from the crystal as relaxed in PBE0", "program": "our DFT code", "as_run": ["Our DFT code calculated the response to a field and the vibrations at Γ by perturbation theory in PBE0, for the relaxed crystal. The force constants come from a coarser k-mesh than usual, and are corrected by the change that r²SCAN shows between the two."], "in_general": "Perturbation theory gives the electronic permittivity and, except in most magnets, the Born charges. Where it can't take the ground state's functional, another stands in. Harmonic vibrations give the ions' part. Against measurements, r²SCAN's electronic permittivity was typically 5% off (HSE06's 2%), at worst 31% high or 66% low, and the top frequency 3%. Across 120 crystals, r²SCAN's static permittivity was typically 4% off below 20, and 21% above. Our DFT code gives the electrons' response and force constants. A repeat uses VASP. Our own scripts take slopes where runs give only forces or Berry phases, impose symmetry and sum rules, find the modes, and apply Gonze and Lee's formulas."}, "notes": ["Our DFT code calculated the response to a field and the vibrations at Γ by perturbation theory in PBE0, for the relaxed crystal. The force constants come from a coarser k-mesh than usual, and are corrected by the change that r²SCAN shows between the two."], "caution": "Some of these results are doubtful; see the notes after them.", "structure": {"cell": {"a": 6.242, "c": 12.522}, "sites": [["Cu", "4a", 0, 0, 0], ["In", "4b", 0, 0, 0.5], ["Te", "8d", 0.2225, 0.25, 0.125]], "relaxed_in": "PBE0", "starting_structure": "a measured one from the Crystallography Open Database"}, "values": {"electronic_permittivity": null, "static_permittivity": null, "refractive_index": null, "birefringence": null, "lowest_optical_vibration_at_Γ_in_cm⁻¹": null, "highest_vibration_at_Γ_without_the_longitudinal_shift_in_cm⁻¹": null, "highest_vibration_at_Γ_with_the_longitudinal_shift_in_cm⁻¹": null}, "notes_on_the_results": {"notes": ["This tool's values are printed only as calculated, and are too unsure to count as results. The response to a field didn't converge with the k-points of our usual mesh, nor with those of a finer one.", "Electronic permittivity ε∞, with the ions held: 8.80 in the plane of a and b and 8.65 along c, with a mean of 8.75. Well below the gap and above the vibrations, the mean gives a refractive index of 2.957, and the birefringence is 0.025, with the lower index for a field along c.", "Born charges in e, as means over directions: Cu +0.95, In +2.75, Te −1.85 (principal values −2.39, −1.64 and −1.52).", "Static permittivity, with the ions free and the cell held: 10.8 in the plane of a and b and 11.5 along c, with a mean of 11.0. Of the 2.27 that the ions add to the mean, 0.60 comes from the vibration at 168 cm⁻¹ (kinetic energy 52% Te and 48% In), 0.50 from that at 158 cm⁻¹ (52% Cu, 38% Te and 10% In) and 0.38 from that at 171 cm⁻¹ (54% In and 44% Te). The lowest vibration that adds 0.1 or more is at 63 cm⁻¹ (41% Te, 30% In and 28% Cu), and adds 0.20. The polar vibrations' mean frequency, weighted by what each adds and taken over inverse squares, is 129 cm⁻¹.", "Optical vibrations at Γ, without the longitudinal shift, in cm⁻¹: 53* (×2), 63*, 66* (×2), 70, 125, 128, 128* (×2), 139, 143, 153* (×2), 158*, 168* (×2), 169*, 171* (×2), 173. Those marked * are infrared-active. The lowest one's kinetic energy is 48% Te, 29% In and 23% Cu, and the highest one's 53% Te and 45% In. With the field that a long polar wave brings, the highest frequency in any direction is 185 cm⁻¹, and that vibration's kinetic energy is 53% In and 42% Te."], "on_the_method": {"caveats": ["This tool's values are printed only as calculated, and are too unsure to count as results."]}}, "run_times": {"this_calculation": ["Our DFT code, PBE0 DFPT Γ-point phonons with their ground state (8 atoms, 16 k-points): 8.2 min on 16 vCPUs (AMD EPYC).", "Our DFT code, r²SCAN DFPT Γ-point phonons with their ground state (8 atoms, 16 k-points): 2.0 min on 4 vCPUs (Intel Xeon).", "Our DFT code, r²SCAN DFPT Γ-point phonons with their ground state (8 atoms, 147 k-points): 8.3 min on 16 vCPUs (AMD EPYC).", "Our DFT code, PBE0 single point (8 atoms, 32 k-points): 2.1 min on 16 vCPUs (Intel Xeon).", "Our DFT code, PBE0 DFPT permittivity and Born charges with their ground state (8 atoms, 32 k-points): 15 min on 16 vCPUs (AMD EPYC).", "Our DFT code, PBE0 DFPT permittivity and Born charges with their ground state (8 atoms, 147 k-points): 7.5 h on 32 vCPUs (AMD EPYC).", "Together these used 250 vCPU-hours."]}}